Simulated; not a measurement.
{"material": "amorphous Ta₅₁Ba₂₅Si₁₇Zr₇ oxide", "nominal_atomic_percent": {"Ba": 8.32, "O": 66.72, "Si": 5.66, "Ta": 16.97, "Zr": 2.33}, "how_its_cells_were_made": "The learned potential PET-MAD-S 1.6 cooled 6 melts of about 99 atoms (starting temperature 4300 to 4500 K) at 94 to 99 K/ps, with its pressure corrected to DFT's, to 45% of their starting temperature, and then to 300 K in a few ps. VASP, in r²SCAN+rVV10 without spin, then relaxed each glass's atoms and volume at 0 K. Springs kept the hot anions from pairing. So fast a quench leaves more disorder than a real glass has, and the composition may really crystallise or unmix.", "cells": 6, "density": {"method": "The volume that VASP's r²SCAN+rVV10 gave after the learned potential's quench.", "known_error": "It was 4% from the measured density (root mean square) in 45 oxide glasses and dense films.", "g_per_cm3": 6.24}, "thermal_conductivity": {"method": "Calculated by the harmonic theory of Allen and Feldman, in r²SCAN+rVV10 without spin, by our plane-wave PAW DFT code. That relaxed each cell's atoms again at its volume, to 0.003 eV/Å, and found its force constants by perturbation theory, at 500 eV and Γ. They were interpolated to 4×4×4 wavevectors, with the long-ranged forces of the Born charges. A mode's diffusivity sums its couplings to the others by the heat flux, and we gave that sum's delta function a Gaussian's standard deviation of 1 to 1.1 meV, which is four spacings of the lower half of the modes. The modes have Bose–Einstein statistics, and the structure is frozen at every temperature. Anharmonicity, the long free paths of sound waves, any electrons' heat and a film's interfaces are left out.", "known_error": "It usually reads low, and it failed its check on films. For about 55 bulk oxide glasses at room temperature, it gave a median 0.8 of the measured value, and 0.65 to 1.1 for eight in ten. About a quarter of those were measured as diffusivities, which we multiplied by our own heat capacities. For 19 oxide and nitride films the median was 0.8 too, but that range was 0.5 to 1.6, and it predicted the changes between one laboratory's films no better than assuming none. In–Zn and In–Ga–Zn oxides read 0.45 to 0.75, and no oxide of Hf or Zr could be checked. Other temperatures are nearly unchecked, and the cold values can be much lower still, as Si₃N₄'s was at 100 K.", "numerical_tests": "In tests on three to fourteen oxide cells each, other k-points, a higher cutoff or HSE06 moved the value at 300 K by under 2%. Twice the atoms moved Al₂O₃'s by 2%, and SiO₂'s by −1 ± 8%. VASP's force constants, with our own sum, agreed within 3% in two cells.", "cautions": ["Some of these results are doubtful; see the notes after them."], "at_300_k_w_per_m_k": 0.562, "its_standard_error_over_the_cells": 0.01, "by_cell_at_300_k_w_per_m_k": {"1": 0.547, "2": 0.595, "3": 0.53, "4": 0.535, "5": 0.601, "6": 0.561}, "thermal_diffusivity_at_300_k_mm2_per_s": 0.277, "by_temperature_w_per_m_k": {"100 K": 0.318, "150 K": 0.411, "200 K": 0.477, "250 K": 0.526, "300 K": 0.562, "400 K": 0.609, "500 K": 0.637, "600 K": 0.655}, "notes_on_the_results": {"cautions": ["In cell 4, some interpolated modes away from Γ are imaginary, and are left out."]}}, "minimum_thermal_conductivity": {"method": "Cahill and Pohl's formula, for comparison, with the speeds of sound from Voigt's averages of VASP's r²SCAN+rVV10 elastic constants. For those a learned potential proposed how the ions follow a strain.", "known_error": "For about 75 oxides and nitrides, the value at 300 K was a median 1.0 times the measured one, and 0.7 to 1.6 for eight in ten. Such cells' Young's moduli average about a fifth under the measured ones, so the speeds are probably a tenth low.", "longitudinal_and_transverse_speeds_km_per_s": [4.01, 2.08], "at_300_k_w_per_m_k": 0.7, "at_high_temperature_w_per_m_k": 0.75}, "thermodynamics": {"method": "Our harmonic sums over the same r²SCAN+rVV10 modes of our DFT code, at constant volume.", "known_error": "They weren't checked against measurements. They leave out anharmonicity, expansion, the glass transition and the configurational entropy.", "heat_capacity_j_per_g_k": {"100 K": 0.151, "150 K": 0.213, "200 K": 0.261, "250 K": 0.297, "300 K": 0.325, "400 K": 0.363, "500 K": 0.387, "600 K": 0.401}, "vibrational_entropy_at_300_k_j_per_k_and_mole_of_atoms": 21.4, "zero_point_energy_mev_per_atom": 72.1}, "vibrations": {"method": "Our sums over the same harmonic r²SCAN+rVV10 modes and Allen–Feldman diffusivities of our DFT code, with the cells pooled. A participation ratio is 1 where all atoms share a mode's energy equally.", "known_error": "They weren't checked against measurements. In four cells of various glasses, VASP's wavenumbers agreed within about 5 cm⁻¹ (root mean square). So small a cell describes the lowest band poorly, and overstates a localised mode's participation ratio.", "columns": ["per cent of the modes", "their mean diffusivity in mm²/s", "per cent of the conductivity at 300 K", "their mean participation ratio at Γ", "per cent of the infrared intensity at Γ, by the Born charges of every cell"], "by_wavenumber_per_cm": {"0 to 100": [14.0, 0.444, 30.4, 0.21, 1.2], "100 to 200": [17.5, 0.289, 23.9, 0.33, 4.4], "200 to 300": [15.0, 0.243, 15.9, 0.36, 10.3], "300 to 400": [13.0, 0.237, 12.1, 0.31, 14.9], "400 to 500": [10.2, 0.188, 6.6, 0.24, 12.0], "500 to 600": [7.8, 0.173, 3.9, 0.19, 11.0], "600 to 700": [6.6, 0.204, 3.1, 0.16, 15.9], "700 to 800": [4.5, 0.244, 2.0, 0.16, 10.7], "800 to 900": [4.9, 0.171, 1.2, 0.12, 7.9], "900 to 1000": [4.0, 0.14, 0.6, 0.1, 6.4], "1000 to 1100": [2.3, 0.129, 0.3, 0.06, 5.2], "1100 to 1200": [0.2, 0.074, 0.0, 0.02, 0.2]}}, "dielectric_response": {"method": "Perturbation theory in r²SCAN+rVV10 by our DFT code, on a shifted 2×2×2 mesh, with the ions' part from the harmonic modes at Γ. One soft mode can dominate that part in a cell, so these are medians over every cell.", "known_error": "These weren't themselves checked against measurements. In 356 oxide cells both constants were a median 2% above those of a method in VASP, whose static constant erred by about 25% against measured oxides. That one was 1.6 to 1.8 times too high for five of nine films with much La or Zr, and only 0.4 to 0.6 of the four highest measured constants, those of Nb₂O₅, SrTa₂O₆, LaLuO₃ and a bismuth borate.", "electronic_dielectric_constant": 3.58, "static_dielectric_constant": 15.5, "mean_born_charges_e": {"Ba": 2.84, "O": -2.22, "Si": 3.63, "Ta": 5.43, "Zr": 5.24}}, "run_times": ["r²SCAN+rVV10 relaxation, perturbation theory with a field and Allen–Feldman sums in our DFT code, 6 runs (96 to 103 atoms): 511 to 830 s each on 16 vCPUs (AMD EPYC)."]}